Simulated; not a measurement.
{"formula": "Ba8In8O19", "space_group": "Cm", "property": "point defect", "of": {"defect": "Ba vacancy", "site": ["Ba", "4b", 0.0183, 0.3614, 0.9884]}, "method": {"name": "HSE06 supercell at one k-point, with the atoms held where r²SCAN left them after a search in PBEsol, and corrected for its size", "program": "VASP 6.6.1, with our DFT code for the band gap and the permittivities, and pydefect 0.10.1 for the correction"}, "notes": ["Only the nearest neighbours are listed, so longer bonds may be left out.", "The remaining notes are on the crystal's structure and ground state.", "The gap of an oxide of Zn, Cd, In or tetravalent Sn in r²SCAN is often half the real one."], "caution": "Some of these results are doubtful; see the notes after them.", "values": {"host_band_gap_eV": 2.51, "stable_charges": null, "transition_levels": [{"charges": "+2/0", "above_valence_band_eV": null, "below_conduction_band_eV": null}, {"charges": "0/-2", "above_valence_band_eV": 1.2, "below_conduction_band_eV": 1.31}]}, "structure": {"cell": {"a": 8.632, "b": 16.593, "c": 8.498, "beta": 91.66}, "sites": [["Ba", "4b", 0, 0.1372, 0], ["Ba", "4b", -0.0008, 0.36, 0.5024], ["Ba", "4b", 0.0183, 0.3614, 0.9884], ["Ba", "4b", 0.0235, 0.1454, 0.4871], ["In", "2a", 0.2398, 0, 0.7801], ["In", "2a", 0.3007, 0, 0.2261], ["In", "2a", 0.7503, 0, 0.3308], ["In", "2a", 0.8013, 0, 0.6852], ["In", "4b", 0.2585, 0.2526, 0.2419], ["In", "4b", 0.2576, 0.2527, 0.7441], ["O", "2a", 0.0053, 0, 0.8278], ["O", "2a", 0.365, 0, 0.9926], ["O", "2a", 0.5077, 0, 0.3554], ["O", "4b", 0.0074, 0.2412, 0.7469], ["O", "4b", 0.008, 0.2595, 0.2471], ["O", "4b", 0.2162, 0.1133, 0.2605], ["O", "4b", 0.2198, 0.3883, 0.7602], ["O", "4b", 0.2604, 0.2583, 0.4926], ["O", "4b", 0.2619, 0.243, 0.9933], ["O", "4b", 0.275, 0.1144, 0.702], ["O", "4b", 0.2832, 0.39, 0.2181]], "relaxed_in": "r²SCAN", "starting_structure": "a calculated one from the Materials Project"}, "ground_state": {"method": "r²SCAN", "program": "our DFT code", "energy_above_hull_meV_per_atom": 15, "magnetic_order": "none"}, "notes_on_the_results": {"notes": ["Charges from +2 to −2 were calculated, in a supercell of 105 atoms whose images lie 12.3 Å apart. There, at one mean-value k-point, away from Γ, VASP relaxed 18 defect structures with PBEsol, and then, with r²SCAN, the best at each charge that the defect held. A relaxation stops, often at its first step in the second functional, once it is predicted to gain under 4 meV more in the first or 8 meV in the second, and that gain is counted. One that runs out of steps may have up to 50 meV left. The size correction (after Kumagai and Oba) uses a static permittivity of 13.6 to 19.7 by axis. Of three sites it is on the one that is lowest at a charge of 0, by 0.11 and 0.58 eV in PBEsol. Its other charges were started only there, and on another site its levels may differ. Of the four sites that Ba has, only three were calculated.", "VASP then ran HSE06 on five of the defect's structures and on the perfect cell, with the atoms held. Those are the states that were stable in r²SCAN or might become so, and the hybrid hasn't tested any other charge. The valence-band top is the perfect cell's highest level, moved by r²SCAN's step from its k-point to the true top, and the gap of 2.5 eV is HSE06's by our DFT code.", "The study in r²SCAN has these doubts. At a charge of +2, but for the move of the valence-band top to HSE06's, holes are bound hardly more deeply than in the perfect crystal, if at all, and may lie on the host. So that charge isn't counted. Two or more of the vacancy's holes can bond the anions around it in many ways, and the search began from few of those. In our tests on cations' vacancies a wider one lowered some states by over 1 eV, and changed the stable charges of 25 of 38, mostly by adding a positive one low in the gap. So at the charges that hold that many holes the energy may be too high, and a stable charge or a level may be missing or wrong. A separate search, for the crystal's doping limits, found this defect lower, with a formation energy at the valence-band top of 6.63 eV at a charge of −2, though perhaps on another site. So a stable charge or a level may be missing or wrong here. Whether a charge more positive than 0 is stable isn't known, since that turns on an energy that this method can't give. The hybrid ran only on its structures, so a level beside a charge of +2 isn't settled here either.", "As the Fermi level rises through the gap, the defect's charge seems to go from +2 to 0, then −2. (+2/0) isn't settled, and came out 0.91 eV above the valence-band top and 1.61 eV below the conduction-band bottom. It takes more than one electron at once, but there the charge +1 lies 0.09 eV higher, so near that a negative U isn't shown. (0/−2) lies 1.20 eV above the valence-band top and 1.31 eV below the conduction-band bottom. It takes more than one electron at once (negative U), and there the charge −1 lies 0.37 eV higher.", "Counting from the valence-band top, the study from r²SCAN's energies, in the same gap, has (+2/0) at 0.92 eV; (0/−2) at 1.23 eV. Not all of that study's levels are settled.", "At a charge of 0, one In atom nearby moves 1.4 Å towards the site, and then has 4 O at 2.01 to 2.44 Å, while one other In atom moves 0.8 Å. At a charge of −2, its 8 nearest O (at first 2.65 to 3.19 Å away) move by 0.1 to 0.3 Å outwards. At a charge of +2, one In atom nearby moves 1.4 Å towards the site, and then has 3 O at 2.01 to 2.06 Å, while 3 other In atoms move 0.7 to 0.8 Å.", "HSE06 often makes so wide a gap too narrow, by a few tenths of an eV or, in the widest, by over 2 eV, so levels may lie further from one edge or both than is given, and one just inside the true gap may be missed."], "on_the_method": {"known_error": "This sort of defect wasn't checked systematically, but donors' levels deeper than 0.1 eV were 0.3 eV from measured ones on average, and anion vacancies' 0.5 eV."}}, "run_times": {"this_property": ["Our DFT code, r²SCAN single point (35 atoms, 16 k-points): 36 s on 4 vCPUs (AMD EPYC).", "Our DFT code, HSE06 single point with band energies (35 atoms, 3×3×3 k-mesh, bands at 3 k-points): 5.3 min on 32 vCPUs (AMD EPYC).", "Our DFT code, r²SCAN single point with band energies (35 atoms, 32 k-points, bands at 4 k-points): 23 s on 16 vCPUs (AMD EPYC).", "Our DFT code, r²SCAN DFPT Γ-point phonons, permittivity and Born charges with their ground state (35 atoms, 32 k-points, further k-points of its own for the field's response): 4.5 min on 16 vCPUs (AMD EPYC).", "pydefect, finite-size charge corrections, 21 runs: 2 to 3 s each on 4 vCPUs (AMD EPYC), summing to 57 s.", "Its runs, timed or not, include those on the perfect crystal, and the semilocal search for the defect's structures."]}}